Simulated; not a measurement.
{"formula": "ZnGa2SiAs4", "space_group": "I-42m", "property": "point defect", "of": {"defect": "Cr on Zn's site"}, "method": {"name": "r²SCAN supercell at one k-point, searched from several starting structures in PBEsol, corrected for its size, and set against HSE06's band edges", "program": "VASP 6.6.1, with our DFT code for the band edges and the permittivity, and pydefect 0.10.1 for the correction", "known_error": "Twenty-nine levels of Ti to Cu, nearly all in tetrahedral semiconductors, were 0.2 eV from measured ones on average, but both in gaps of over 3.5 eV were 0.8 too high; formation energies were 0.5 eV off for Schottky and Frenkel pairs, nearly all in halides, and a like calculation of neutral oxygen vacancies was 0.8 eV off."}, "notes": ["Where Cr has a partly filled d or f shell, its levels are less sure, since r²SCAN misplaces such a shell.", "The remaining notes are on the crystal's structure and ground state.", "The gap in r²SCAN is typically 20 to 30% too narrow, by our tests."], "caution": "Some of these results are doubtful; see the notes after them.", "values": {"host_band_gap_eV": 1.68, "stable_charges": [1, 0, -1], "transition_levels": [{"charges": "+1/0", "above_valence_band_eV": 0.35, "below_conduction_band_eV": 1.33}, {"charges": "0/-1", "above_valence_band_eV": 1.08, "below_conduction_band_eV": 0.6}], "formation_energy_with_fermi_level_at_valence_band_top_eV": {"+2": 1.14, "+1": 0.7, "0": 1.05, "-1": 2.13, "-2": 4.75}, "formation_energy_with_fermi_level_in_mid_gap_eV": 1.05, "growth_for_these_energies": {"favours_the_defect": "most", "chemical_potentials_from_elements_at_0_K_eV": {"Cr": -0.72, "Zn": -0.78}, "in_equilibrium_with": ["solid GaAs from the Materials Project", "solid CrAs from the Materials Project", "solid SiAs (structure by analogy)"]}, "unpaired_electrons": {"+1": 3, "0": 4, "-1": 5}, "capture_of_a_carrier": {"charge_before": -1, "captures": "hole", "zero_phonon_line_eV": 1.08, "relaxation_energy_eV": 0.12, "mean_phonon_energy_meV": 23, "huang_rhys_factor": 5.2, "classical_barrier_to_nonradiative_capture_eV": 1.94, "emission_peak_if_radiative_eV": 0.96, "emission_width_at_300_K_eV": 0.19}}, "structure": {"cell": {"a": 5.637, "c": 11.126}, "sites": [["Zn", "2a", 0, 0, 0], ["Ga", "4d", 0, 0.5, 0.25], ["Si", "2b", 0, 0, 0.5], ["As", "8i", 0.2435, 0.2435, 0.3781]], "relaxed_in": "r²SCAN", "starting_structure": "a calculated one from the Alexandria database"}, "ground_state": {"method": "r²SCAN", "program": "our DFT code", "energy_above_hull_meV_per_atom": 1, "magnetic_order": "none"}, "notes_on_the_results": {"notes": ["Charges from +4 to −2 were calculated, in a supercell of 48 atoms whose images lie 10.5 Å apart. There, at one mean-value k-point, away from Γ, VASP relaxed 33 defect structures with PBEsol, and then, with r²SCAN, the best at each charge that the defect held. A relaxation stops, often at its first step in the second functional, once it is predicted to gain under 4 meV more in the first or 8 meV in the second, and that gain is counted. One that runs out of steps may have up to 50 meV left. The size correction (after Kumagai and Oba) uses a static permittivity of 13.1.", "Aligned by the mean electrostatic potential, HSE06's valence-band top lies 0.19 eV below r²SCAN's, and its conduction-band bottom 0.22 eV above r²SCAN's, whose gap is 1.27 eV with the supercell's settings. Unless it is said below, a deep level stays put while those edges move, so its depth changes by that edge's shift.", "At a charge of +1, with three unpaired electrons and 85% of the atoms' spin on one Cr, it has 4 As at 2.45 to 2.49 Å, where Zn had 4 As at 2.45 Å. At a charge of 0, with four unpaired electrons and 91% of the atoms' spin on one Cr, it has 4 As at 2.49 Å, where Zn had 4 As at 2.45 Å. At a charge of −1, with five unpaired electrons and 89% of the atoms' spin on one Cr, it has 4 As at 2.49 Å, where Zn had 4 As at 2.45 Å.", "At a charge of −1 the defect can capture a hole from the valence-band top, which frees 1.08 eV. The atoms then move, by 2.2 amu^½ Å in mass-weighted distance, and give 0.12 eV to phonons, so the emission peaks at 0.96 eV. Of that relaxation, 0.03 eV is the correction for the cell's size, mostly for the ions' polarisation beyond it. The motion and its forces are only those within the cell. By the forces that set off that motion, the phonons' mean energy is 23 meV, and so the Huang–Rhys factor is 5.2. That makes the band 0.12 eV wide at half its height in the cold, and 0.19 eV at 300 K. The two states' parabolas cross 1.9 eV up, which is the classical barrier to capture without light. Any error in HSE06's gap passes into these energies. Stiff modes rule the phonons' mean energy, so the Huang–Rhys factor is a lower bound. This isn't the light of a transition within Cr's own d or f shells, which wasn't calculated. In our tests in GaN, this method's emission peaks were 0.15 to 0.9 eV too low.", "With the Fermi level at the valence-band top, the formation energy is 4.17 eV at a charge of +4. By these runs that charge is never stable, and in a larger cell the defect may not keep it.", "At a charge of +2 and −2, where it isn't stable, the last carriers may be the band's own, which only so small a cell holds near the defect. Only the nearest neighbours are listed, so longer bonds may be left out."]}, "run_times": {"this_property": ["Our DFT code, r²SCAN single point (8 atoms, 75 k-points): 11 s on 4 vCPUs (AMD EPYC).", "Our DFT code, HSE06 single point with band energies (8 atoms, 5×5×5 k-mesh, bands at 3 k-points): 82 s on 16 vCPUs (AMD EPYC).", "Our DFT code, r²SCAN single point with band energies (8 atoms, 5×5×5 k-mesh, bands at 4 k-points): 11 s on 4 vCPUs (AMD EPYC).", "Our DFT code, r²SCAN DFPT Γ-point phonons, permittivity and Born charges with their ground state (8 atoms, 147 k-points, 8×8×8 k-mesh for the density and further k-points of its own for the field's response): 42 s on 16 vCPUs (AMD EPYC).", "pydefect, finite-size charge corrections, 33 runs: 2 to 10 s each on 4 vCPUs, summing to 92 s.", "Its runs, timed or not, include those on the perfect crystal, and any on an element, but not those behind its hull of competing phases."]}}